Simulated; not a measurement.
{"formula": "ScZrCSe", "space_group": "P-6m2", "property": "plasma frequency and Fermi velocity", "method": {"name": "r²SCAN", "program": "The DFT code and BoltzTraP2 26.3.1", "known_error": "In our tests on 28 metals, its plasma frequencies missed the measured ones by 13% in the median and were mostly too high, most of all in the magnets Fe and FeSn, at 1.7 and 2.6 times the measured."}, "notes": ["BoltzTraP2 interpolated the bands from 160 irreducible k-points. The sums over the Fermi surface are at 300 K, without spin–orbit coupling. The plasma frequency is Drude's, unscreened. All electrons are taken to have one mean free path λ, which isn't calculated. Correlations that make electrons heavier are left out."], "structure": {"cell": {"a": 3.486, "c": 12.473}, "sites": [["Sc", "2g", 0, 0, 0.3518], ["Zr", "2h", "1/3", "2/3", 0.1567], ["C", "2i", "2/3", "1/3", 0.2492], ["Se", "1a", 0, 0, 0], ["Se", "1d", "1/3", "2/3", 0.5]], "relaxed_in": "r²SCAN", "starting_structure": "a calculated one from the Open Quantum Materials Database"}, "values": {"plasma_frequency_eV": 3.21, "rms_fermi_velocity_1e5_m_per_s": 3.63, "resistivity_times_mean_free_path_1e-16_ohm_m2": 18.1, "lowest_plasma_frequency_eV": 1.19, "highest_plasma_frequency_eV": 3.84, "resistivity_times_mean_free_path_along_best_axis_1e-16_ohm_m2": 13.0, "resistivity_times_mean_free_path_along_worst_axis_1e-16_ohm_m2": 84.6}, "ground_state": {"method": "r²SCAN", "program": "dft", "energy_above_hull_meV_per_atom": 54, "magnetic_order": "none"}, "notes_on_the_results": {"notes": ["The plasma frequency is 3.84 eV in the ab plane and 1.19 along c, with a root mean square of 3.21. On their own k-mesh, these sums have 0.49 states per eV and atom at the Fermi level.", "The resistivity times λ is 13.0 × 10⁻¹⁶ Ω m² in the ab plane and 84.6 along c, with a harmonic mean of 18.1."]}, "run_times": {"this_property": ["r²SCAN single point with band energies, 2 runs (8 atoms, 484 k-points): 22 s (bands at 63 k-points) and 26 s (bands at 160 k-points) on 4 vCPUs (Intel Xeon).", "r²SCAN single point with band energies (8 atoms, 484 k-points, bands at 320 k-points): 12 s on 16 vCPUs (Intel Xeon).", "BoltzTraP2, band interpolation and Boltzmann transport, 2 runs (8 atoms, 2 bands): 3 s (63 irreducible k-points) and 4 s (160 irreducible k-points) on 4 vCPUs (AMD EPYC).", "Together these used 6.9 vCPU-minutes."]}}